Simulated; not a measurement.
{"formula": "Ba4CoTi2O10", "space_group": "Cmce", "property": "magnetic ground state among collinear orders", "method": {"name": "r²SCAN+U (U = 2.3 eV on Co and 1.4 eV on Ti)", "program": "dft", "known_error": "On oxides and halides with a U in our tests, it told rightly whether a magnet has a net moment or is an antiferromagnet in 158 of 184, missed measured ordered moments by 0.3 μB on average, and gave an order to 10 of 11 that really have none. Its competing phases and elements may have used one too. Put on one zero, their energies agreed within 0.13 meV per atom in nine of ten, but about one magnetic run in fifty ended in another state."}, "notes": ["The moments are spins alone, and a site's is that within a sphere whose radius is about 0.4 of its atom's shortest bond.", "A label such as O4 counts that element's sites, in the structure's order.", "In our tests on oxides, the gap in r²SCAN with a U missed measured ones by 0.5 eV on average, and was about as often too wide as too narrow."], "caution": "Some of these results are doubtful; see the notes after them.", "structure": {"cell": {"a": 5.768, "b": 13.309, "c": 12.911}, "sites": [["Ba", "8f", 0, 0.0343, 0.362], ["Ba", "8f", 0, 0.2373, 0.0996], ["Co", "4a", 0, 0, 0], ["Ti", "8f", 0, 0.1309, 0.8477], ["O", "8e", 0.25, 0.3798, 0.25], ["O", "8f", 0, 0.0352, 0.1413], ["O", "8f", 0, 0.2342, 0.3621], ["O", "16g", 0.2207, 0.1011, 0.9654]], "relaxed_in": "r²SCAN+U (U = 2.3 eV on Co and 1.4 eV on Ti)", "starting_structure": "a guess, made by putting other elements into another crystal's structure, and relaxing or resizing it with learned potentials"}, "values": {"magnetic_order": "ferromagnetic", "kind_of_order_is_decided_in_this_method": false, "net_moment_μB_per_formula_unit": 1.0, "magnetisation_T": 0.047, "site_moments_μB": {"Co": 1.0, "O4": -0.03}, "list_of_orders": [{"order": "spins opposed in all of the Co–Co pairs at 5.77 Å, half at 7.07 Å and half at 7.25 Å", "energy_meV_per_magnetic_atom": -0.8}, {"order": "spins opposed in none of the Co–Co pairs at 5.77 Å, all at 7.07 Å and none at 7.25 Å", "energy_meV_per_magnetic_atom": -0.1}, {"order": "spins opposed in none of the Co–Co pairs at 5.77 Å, all at 7.07 Å and all at 7.25 Å", "energy_meV_per_magnetic_atom": 0.0}, {"order": "spins opposed in none of the Co–Co pairs at 5.77 Å, half at 7.07 Å and all at 7.25 Å", "energy_meV_per_magnetic_atom": 0.0}, {"order": "parallel spins", "energy_meV_per_magnetic_atom": 0}]}, "ground_state": {"method": "r²SCAN+U", "program": "dft", "energy_above_hull_meV_per_atom": 0}, "notes_on_the_results": {"notes": ["By their coarse meshes of k-points, the list's energies can be several meV off.", "The lowest orders that were compared lie within 1 meV per magnetic atom of each other, so in this method the crystal would order only below about 10 K, if at all, unless other pairs of spins couple more strongly.", "The magnetic order is undecided, since the lowest states are too close to rank with confidence. One of them has opposed spins and no net moment, and the values are for another.", "No state is clearly lower than this one, of those found from 13 collinear starts. The list's distances and energies, per Co, are from rougher runs with fewer k-points, on the structure relaxed from parallel spins. With the full k-points, and relaxed only where that promised a gain, the best other state lies 0.8 meV per Co lower. That is so slight that parallel spins are shown by convention. The gap depends on the order: in r²SCAN+U and on the same k-points, another state, with opposed spins and no net moment, has a gap that is 0.07 eV wider. The list leaves out further states, from 0.0 up.", "The electrons with a U may settle in several states, and this is the lowest that a search found in this cell. With parallel spins, the high-spin state, with moments of up to 3.2 μB, lies 70 meV per atom higher."]}}